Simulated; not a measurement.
{"formula": "Cu2CdO4", "space_group": "I4_1/a", "property": "vacancy", "of": {"defect": "Cu vacancy", "charge": 0}, "method": {"name": "r²SCAN supercell, relaxed in a fixed cell", "program": "dft", "known_error": "In 25 pure metals the vacancy's energy was 0.3 eV from the measured one on average and up to 1.1 eV off, and five vacancies other than O's in compounds with a gap were 0.2 to 1.1 eV too low; no alloy or metallic compound was checked, and of magnetic compounds only two oxides, whose O vacancies were 0.3 and 0.9 eV too high."}, "notes": ["It is in a supercell of 84 atoms that repeats every 10.1 Å.", "In the compound the chemical potential of Cu is at most its element's, and wherever it is lower, the vacancy costs less by as much.", "Only the neutral defect was calculated, though in a crystal with a gap a charged one may cost less.", "The remaining notes are on the crystal's structure and ground state.", "The gap of an oxide of Zn, Cd, In or tetravalent Sn in r²SCAN is often half the real one."], "structure": {"origin_choice": 2, "cell": {"a": 5.648, "c": 9.355}, "sites": [["Cu", "8c", 0, 0, 0], ["Cd", "4b", 0, 0.25, 0.625], ["O", "16f", 0.1422, 0.0284, 0.8251]], "relaxed_in": "r²SCAN", "starting_structure": "a calculated one from the Materials Project"}, "values": {"formation_energy_with_its_atom_put_in_its_element_eV": 4.59, "the_same_with_no_atom_moved_eV": 5.84, "element_as": "fcc Cu (space group Fm-3m)", "change_of_net_moment_muB": 1.0}, "ground_state": {"method": "r²SCAN", "program": "dft", "energy_above_hull_meV_per_atom": 0, "magnetic_order": "none"}, "notes_on_the_results": {"notes": ["Relaxing moves the nearest atoms: 4 O by between 0.56 Å inwards and 0.15 Å outwards. The distances that shorten by 0.4 Å or more, to under 3.6 Å, are 1 O–O from 2.67 to 1.38 Å, 1 Cu–O from 3.50 to 2.67 Å, 1 Cd–O from 3.80 to 3.26 Å, 1 Cu–O from 3.84 to 3.39 Å, 1 O–O from 3.53 to 2.92 Å, 1 O–O from 3.65 to 3.13 Å and 1 more, which may include new bonds.", "The crystal's gap in r²SCAN is 0.60 eV, and the vacancy leaves no level deep in it, and no free electrons or holes. Its empty levels lie down to about 0.1 eV under the conduction band.", "A learned potential (PET-OMat) gave DFT its first guess. It also pushed the atoms around this vacancy to look for other minima, and the lowest that it reached in that way led DFT to the form that counts. Such a search can miss a still lower one. Three further starting structures for DFT had a new bond between two of the vacancy's anions. Those gave no clearly lower form. Also relaxed: the same site from a starting structure with bonded anions, 0.13 eV higher (its largest move is O's 1.17 Å and its shortest new contact is O–O at 1.30 Å); the same site from its first guess, 0.94 eV higher (its largest move is O's 0.16 Å); the same site from a starting structure with bonded anions, 1.09 eV higher (its largest move is O's 1.22 Å, its shortest new contact is O–O at 1.33 Å and its highest filled level lies about 0.7 eV above the valence band)."]}, "run_times": {"this_property": ["The learned potential PET-OMat, relaxations of a supercell with a vacancy (83 atoms, 1 defect position): 49 s on 16 vCPUs (Intel Xeon).", "r²SCAN relaxation in a fixed cell, 11 runs (12 k-points): from 38 s (83 atoms, 5 steps) to 3.8 min (83 atoms, spin-polarised, 5 steps) on 16 vCPUs, summing to 17 min.", "r²SCAN single point, 16 runs (83 atoms, spin-polarised): from 37 s (12 k-points) to 5.4 min (48 k-points) on 16 vCPUs, summing to 26 min.", "r²SCAN single point, 2 runs (14 atoms): 23 s (72 k-points) and 26 s (288 k-points) on 4 vCPUs.", "Together these used 12 vCPU-hours.", "Its runs, timed or not, include those on the perfect crystal, but not any shared ones behind its element's energy."]}}